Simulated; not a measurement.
{"formula": "Y2AgAuO4", "space_group": "P-6m2", "property": "spin–orbit splittings at the band edges", "method": {"name": "r²SCAN with spin–orbit coupling", "program": "dft", "known_error": "In our tests on 11 semiconductors with no atom heavier than tellurium, r²SCAN's split-off energies were typically 5% under the measured ones (in Carrier and Wei, arXiv:cond-mat/0403409), while its gaps are usually too narrow, and its spin splittings have had only one test against measurement (Sakano et al., arXiv:1205.3005)."}, "notes": ["The bands, and so the gap, were made self-consistent with spin–orbit coupling, with no atom moved.", "The remaining notes are on the crystal's structure and ground state.", "r²SCAN puts Cu's and Ag's filled d levels too high, so such a compound's gap is typically 0.8 to 1.5 eV too narrow, and can close.", "With spin–orbit coupling a gap in r²SCAN is usually too narrow, so it needn't be nearer the real one than the gap without."], "structure": {"cell": {"a": 3.529, "c": 12.233}, "sites": [["Ag", "1a", 0, 0, 0], ["Y", "2h", "1/3", "2/3", 0.2528], ["Au", "1f", "2/3", "1/3", 0.5], ["O", "2g", 0, 0, 0.1682], ["O", "2i", "2/3", "1/3", 0.3348]], "relaxed_in": "r²SCAN", "starting_structure": "a calculated one from the Open Quantum Materials Database"}, "values": {"r²SCAN_gap_without_the_coupling_eV": 2.66, "r²SCAN_gap_with_the_coupling_eV": 2.45, "valence_top_at": "L", "conduction_bottom_at": "Γ", "valence_spin_splitting_meV": 0, "valence_spin_splitting_coefficient_α_eV_Å": "under 0.05", "conduction_spin_splitting_meV": 0, "conduction_spin_splitting_coefficient_α_eV_Å": "under 0.05"}, "ground_state": {"method": "r²SCAN", "program": "dft", "energy_above_hull_meV_per_atom": 51, "magnetic_order": "none"}, "notes_on_the_results": {"notes": ["Without the coupling, neither edge is a threefold level that lies clear of the other bands, so no split-off energy is given.", "Spins at the valence edge: the band's two branches lie within 1 meV of each other. Near L they have no splitting that is linear in k, or one with a coefficient under 0.05 eV Å. The fit gives about 0.026, which is too small to be resolved here.", "Spins at the conduction edge: the band's two branches lie within 1 meV of each other. Near Γ they have no splitting that is linear in k, or one with a coefficient under 0.05 eV Å."]}, "run_times": {"this_property": ["r²SCAN+SOC single point with band energies (8 atoms, 98 k-points, with a search for the band edges over many further k-points): 15 s on 16 vCPUs (AMD EPYC)."]}}